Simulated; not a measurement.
{"formula": "Fe5Co3", "space_group": "P4/mmm", "property": "plasma frequency and Fermi velocity", "method": {"name": "r²SCAN", "program": "The DFT code and BoltzTraP2 26.3.1", "known_error": "In our tests on 28 metals, its plasma frequencies missed the measured ones by 13% in the median and were mostly too high, most of all in the magnets Fe and FeSn, at 1.7 and 2.6 times the measured."}, "notes": ["BoltzTraP2 interpolated the bands from 1341 irreducible k-points. The sums over the Fermi surface are at 300 K, without spin–orbit coupling. The plasma frequency is Drude's, unscreened. All electrons are taken to have one mean free path λ, which isn't calculated. Correlations that make electrons heavier are left out.", "These are the figures of the magnetic order that is given, and can change much with that order.", "The remaining notes are on the crystal's structure and ground state.", "r²SCAN can give a metal moments that are too large, or that the real one lacks, and can choose the wrong order."], "structure": {"cell": {"a": 5.686, "c": 2.825}, "sites": [["Fe", "1a", 0, 0, 0], ["Fe", "4k", 0.2514, 0.2514, 0.5], ["Co", "1c", 0.5, 0.5, 0], ["Co", "2f", 0, 0.5, 0]], "relaxed_in": "r²SCAN", "starting_structure": "a calculated one from the Alexandria database"}, "values": {"plasma_frequency_eV": 6.16, "rms_fermi_velocity_1e5_m_per_s": 7.9, "resistivity_times_mean_free_path_1e-16_ohm_m2": 12.8, "lowest_plasma_frequency_eV": 6.13, "highest_plasma_frequency_eV": 6.22, "resistivity_times_mean_free_path_along_best_axis_1e-16_ohm_m2": 11.5, "resistivity_times_mean_free_path_along_worst_axis_1e-16_ohm_m2": 13.5, "spin_polarisation_of_current_percent": 91}, "ground_state": {"method": "r²SCAN", "program": "dft", "energy_above_hull_meV_per_atom": 0, "magnetic_order": "ferromagnetic"}, "notes_on_the_results": {"notes": ["The plasma frequency is 6.13 eV in the ab plane and 6.22 along c, with a root mean square of 6.16.", "The resistivity times λ is 13.5 × 10⁻¹⁶ Ω m² in the ab plane and 11.5 along c, with a harmonic mean of 12.8.", "The mean plasma frequency is 6.02 eV for the majority spin and 1.32 eV for the minority spin, which add in squares. In these sums the two spins have 0.13 and 0.13 states per eV and atom, with root-mean-square velocities of 11.0 and 2.38 × 10⁵ m/s. With one relaxation time, the current's spin polarisation is 91%, in favour of the majority spin."]}, "run_times": {"this_property": ["r²SCAN single point with band energies, 11 runs (8 atoms, 864 k-points, spin-polarised): from 12 s (bands at 90 k-points) to 39 s (bands at 270 k-points) on 16 vCPUs, summing to 3.6 min.", "BoltzTraP2, band interpolation and Boltzmann transport, 4 runs (8 atoms, 16 bands): from 25 s (90 irreducible k-points) to 43 s (539 irreducible k-points) on 4 vCPUs (Intel Xeon), summing to 2.3 min.", "Together these used 67 vCPU-minutes."]}}